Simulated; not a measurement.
{"formula": "Ag2Zn(CO3)2", "space_group": "C2/m", "property": "elastic stiffness", "method": {"name": "r²SCAN, from the stresses under small strains with the atoms relaxed, at 0 K", "program": "dft", "known_error": "In our tests of r²SCAN on semiconductors and insulators without moments, the bulk modulus was typically 6% from the measured one (167 crystals), and the shear modulus 4%, mostly too high (57)."}, "notes": ["The remaining notes are on the crystal's structure and ground state.", "r²SCAN puts Cu's and Ag's filled d levels too high, so such a compound's gap is typically 0.8 to 1.5 eV too narrow, and can close."], "caution": "Some of these results are doubtful; see the notes after them.", "structure": {"cell": {"a": 8.731, "b": 5.04, "c": 6.39, "beta": 119.42}, "sites": [["Ag", "4i", 0.1896, 0, 0.6374], ["Zn", "2a", 0, 0, 0], ["C", "4i", 0.4354, 0, 0.2215], ["O", "4i", 0.2798, 0, 0.1867], ["O", "8j", 0.0205, 0.2801, 0.2477]], "relaxed_in": "r²SCAN", "starting_structure": "a calculated one from the Alexandria database"}, "values": {"bulk_modulus_GPa": null, "shear_modulus_GPa": null, "young_modulus_GPa": null, "poisson_ratio": null, "elastically_stable": null, "elastic_constants_GPa": null, "density_g_per_cm3": 5.44}, "ground_state": {"method": "r²SCAN", "program": "dft", "energy_above_hull_meV_per_atom": 73, "magnetic_order": "none"}, "notes_on_the_results": {"notes": ["A strain of about 1% moves atoms by up to 0.65 Å, and that cell ends about 35 meV per atom below the relaxed crystal. So the crystal is unstable, or only a small barrier keeps it from a lower structure, and there are no reliable elastic constants. Atoms of the site O2, counting that element's sites in the structure's order, move furthest, one of them roughly along [201], under the strain ε₅ = +1.5%, ε₆ = −1.5% (x along a and y in the plane of a and b).", "A linear fit to the stresses all the same gives, in GPa, C₁₁ = 177, C₁₂ = 98.8, C₁₃ = 59.8, C₂₂ = 162, C₂₃ = 66.0, C₃₃ = 86.1, C₄₄ = 3.4, C₅₅ = 7.9, C₆₆ = 25.4, C₁₅ = 16.2, C₂₅ = 2.3, C₃₅ = 0.6, C₄₆ = −5.7 (atoms relaxed under strains of about 1%, x along a and y in the plane of a and b). Hill's mean of those gives a bulk modulus of 88.0 GPa and a shear modulus of 13.6 GPa. These numbers may be far off, and don't count as results.", "That fit includes the lower structure's stress, so its numbers aren't this crystal's."]}, "run_times": {"this_property": ["r²SCAN relaxation in a fixed cell for the elastic constants, 8 runs (11 atoms, 144 k-points): from 10 s (5 steps) to 26 s (10 steps) on 16 vCPUs, summing to 2.2 min."]}}